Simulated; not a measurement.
{"formula": "TlScPuBr6", "space_group": "P-31c", "property": "orbital make-up of the electronic states", "method": {"name": "r²SCAN+U (U = 1 eV on Pu), with Löwdin's projections of the states", "program": "dft", "known_error": "We haven't tested it with a U on an f shell, and without a U another choice of orbitals often changes a share by 10 to 60% of itself, and typically moves a centre by 0.1 eV, or by 0.3 for an early metal's d and 0.7 for a metal's p."}, "notes": ["The DFT code projects the states on free atoms' orbitals, made orthogonal by Löwdin's method, and our own script averages over energy, so counts and shares are approximate.", "A shell's centre is the mean energy of the middle 80% of its filled states, over all its element's atoms, and its marks are the means around their 10% and 90% points. Its count includes its share of the bonds, so a formally empty shell has one too.", "Energies are from the valence-band top, and states are counted down to −12 eV, or −17 for Tl 6s, Tl 6p, Sc 3d, Pu 6d and Br 4p. A shell may have gaps between its marks, so its centre is a mean and needn't be a level. Weight in a distant band can pull a mark far out, and the centre too.", "The U lowers the filled states of the shell that it acts on and raises the empty ones, so these figures depend on its size.", "In reality the 5f states of Pu are much changed by spin–orbit coupling and by correlation, which are left out, so their figures are only a rough guide.", "The shares of the highest filled and the lowest empty state are means over any states that are degenerate with them. Those within 0.3 eV can differ, since a flatter band nearby can outweigh that state.", "The rest of the states lies in shells that aren't named, such as most elements' outer s, or in no orbital, as between the atoms. Most metals' empty p shells aren't projected on, so their neighbours' counts and shares take in part of that weight.", "The d shells of Sc and Pu are wide enough to take in part of the neighbours' states, so their weight in the filled states can be too high.", "These states are calculated without spin–orbit coupling, which would split Br 4p and Tl 6p.", "The remaining notes are on the crystal's structure and ground state.", "With spin–orbit coupling a gap in r²SCAN+U is usually too narrow, so it needn't be nearer the real one than the gap without.", "r²SCAN+U can choose the wrong magnetic order, or give one to a crystal that really has none."], "caution": "The crystal's structure or ground state is in some doubt; see the notes after the results.", "values": {"filled_shells": {"Tl 6s": {"electrons_per_atom": 2.0, "centre_eV": -6.45, "lower_mark_eV": -7.5, "upper_mark_eV": -3.6}, "Tl 6p": {"electrons_per_atom": 0.7, "centre_eV": null, "lower_mark_eV": null, "upper_mark_eV": -4.2}, "Sc 3d": {"electrons_per_atom": 1.5, "centre_eV": null, "lower_mark_eV": null, "upper_mark_eV": -1.0}, "Pu 6d": {"electrons_per_atom": 1.3, "centre_eV": null, "lower_mark_eV": null, "upper_mark_eV": -4.1}, "Pu 5f": {"electrons_per_atom": 5.8, "centre_eV": -0.71, "lower_mark_eV": -1.5, "upper_mark_eV": -0.2}, "Br 4p": {"electrons_per_atom": 5.4, "centre_eV": -4.79, "lower_mark_eV": -5.8, "upper_mark_eV": -3.9}}, "shares_within_0.3_eV_of_the_valence_band_top_percent": {"Pu 5f": 79, "Sc 3d": 16, "Br 4p": 2, "Pu 6d": 1, "Tl 6p": 1, "the rest": 1}, "shares_within_0.3_eV_of_the_conduction_band_bottom_percent": {"Sc 3d": 77, "Pu 5f": 7, "Br 4p": 7, "Tl 6p": 4, "Pu 6d": 2, "the rest": 3}, "shares_of_the_highest_filled_state_percent": {"Pu 5f": 91, "Br 4p": 4, "Sc 3d": 3, "the rest": 1}, "shares_of_the_lowest_empty_state_percent": {"Sc 3d": 82, "Tl 6p": 8, "Br 4p": 3, "Pu 6d": 3, "Pu 5f": 1, "the rest": 3}, "other_spins_edge_below_the_valence_band_top_eV": 3.12, "other_spins_edge_above_the_conduction_band_bottom_eV": 0.22, "top_and_bottom_have_opposite_spins": false}, "structure": {"cell": {"a": 7.386, "c": 13.996}, "sites": [["Tl", "2b", 0, 0, 0], ["Sc", "2c", "1/3", "2/3", 0.25], ["Pu", "2d", "2/3", "1/3", 0.25], ["Br", "12i", 0.0313, 0.3812, 0.1372]], "relaxed_in": "r²SCAN+U (U = 1 eV on Pu)", "starting_structure": "a calculated one from the Alexandria database"}, "ground_state": {"method": "r²SCAN+U", "program": "dft", "energy_above_hull_meV_per_atom": 38, "magnetic_order": "ferromagnetic", "kind_of_order_is_decided_in_this_method": false}, "notes_on_the_results": {"notes": ["Part of Tl 6p lies far down, among the s bands, which pull its lower mark down to −15.9 eV, and can pull its centre too, which comes out at −6.17 eV, so neither is given as a value.", "Part of Sc 3d lies far down, among the s bands, which pull its lower mark down to −10.0 eV, and can pull its centre too, which comes out at −4.85 eV, so neither is given as a value.", "Part of Pu 6d lies far down, among the s bands, which pull its lower mark down to −17.0 eV, and can pull its centre too, which comes out at −6.73 eV, so neither is given as a value.", "The remaining notes are on the crystal's structure and ground state.", "The ground state's moments on plutonium are the spins alone, without the orbital moments that spin–orbit coupling brings. The real moments on plutonium, and their order, may be quite different, or they may vanish.", "The magnetic order is undecided, since the lowest states are too close to rank with confidence.", "An order of the f orbitals strains the crystal by up to 0.5% and shifts atoms by up to 0.02 Å, which is averaged out in the structure that is given.", "The electrons with a U may settle in several states, and this is the lowest that a search found in this cell."]}, "run_times": {"this_property": ["r²SCAN+U single point with density of states (18 atoms, 75 k-points, 324-point k-mesh for the density of states, spin-polarised): 4.3 min on 16 vCPUs (Intel Xeon)."]}}